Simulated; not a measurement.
{"formula": "Rb2Li2PaSe4", "space_group": "C2/m", "property": "magnetic ground state among collinear orders", "method": {"name": "r²SCAN+rVV10", "program": "dft", "known_error": "On compounds of Ce, Yb and the actinides in our tests, it told rightly whether a magnet has a net moment or is an antiferromagnet in 29 of 41, and gave moments to 30 of 43 that have no magnetic order. Its competing phases and elements may have used any of our builds. Put on one zero, their energies agreed within 0.13 meV per atom in nine of ten, but about one magnetic run in fifty ended in another state."}, "notes": ["The moments are spins alone, and a site's is that within a sphere whose radius is about 0.4 of its atom's shortest bond.", "The values with spin–orbit coupling rest on a further run, with no atom moved and the spins started along c. All the others leave it out.", "Few compounds of Pa have been made, so a missing competing phase is likelier than usual.", "A partly filled 5f shell has several states in r²SCAN, and a calculation can end in one that is up to 0.1 eV per atom above the lowest, with another gap and another ranking of the magnetic orders.", "The moments on protactinium are the spins alone, without the orbital moment, which opposes the spin and is usually as large or larger. The real moments on protactinium, and their order, may be quite different, or they may vanish.", "The fillings of the 5f orbitals in these states weren't compared, so some of the difference between them may not be a coupling of the spins.", "r²SCAN puts the filled 5f levels of protactinium too high and the empty ones too low, so the real gap may be much wider than r²SCAN's.", "With spin–orbit coupling a gap in r²SCAN+rVV10 is usually too narrow, so it needn't be nearer the real one than the gap without."], "caution": "Some of these results are doubtful; see the notes after them.", "values": {"magnetic_order": "antiferromagnetic", "kind_of_order_is_decided_in_this_method": true, "net_moment_μB_per_formula_unit": 0.0, "site_moments_μB": {"Pa": [0.98, -0.98]}, "with_spin_orbit": {"sizes_of_spin_moments_μB": {"Pa": 0.9}}, "without_it_on_the_same_k_points": {"sizes_of_spin_moments_μB": {"Pa": 0.98}}, "list_of_orders": [{"order": "the ground state's order (spins opposed in all of the Pa–Pa pairs at 4.22 Å, all at 7.99 Å and half at 8.04 Å)", "energy_meV_per_magnetic_atom": -151}, {"order": "spins opposed in all of the Pa–Pa pairs at 4.22 Å, none at 7.99 Å and half at 8.04 Å", "energy_meV_per_magnetic_atom": -151}, {"order": "spins opposed in none of the Pa–Pa pairs at 4.22 Å, all at 7.99 Å and none at 8.04 Å", "energy_meV_per_magnetic_atom": -0.2}, {"order": "parallel spins", "energy_meV_per_magnetic_atom": 0}]}, "structure": {"cell": {"a": 15.538, "b": 4.29, "c": 7.916, "beta": 109.75}, "sites": [["Rb", "4i", 0.1383, 0, 0.5637], ["Li", "4i", 0.3179, 0, 0.0118], ["Pa", "2a", 0, 0, 0], ["Se", "4i", 0.1946, 0, 0.1663], ["Se", "4i", 0.4828, 0, 0.2325]], "relaxed_in": "r²SCAN+rVV10", "starting_structure": "a calculated one from the Alexandria database"}, "ground_state": {"method": "r²SCAN+rVV10", "program": "dft", "energy_above_hull_meV_per_atom": 0}, "notes_on_the_results": {"notes": ["By their coarse meshes of k-points, the list's energies can be several meV off.", "Spins are opposed in all of the Pa–Pa pairs at 4.29 Å. The spins form alternating (1 1 −1) layers, 3.8 Å apart.", "This is the lowest state found from seven collinear starts. The list's distances and energies, per Pa, are from rougher runs with fewer k-points, on the structure relaxed from parallel spins. With the two compared states relaxed and with the full k-points, this state lies 166 meV per Pa below parallel spins. The list leaves out further states, from +0.1 up. In the list, the states at −0.2 and 0 are metals."]}}